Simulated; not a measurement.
{"formula": "SrTe3O8", "space_group": "P4_2/m", "property": "point defect", "of": {"defect": "Te vacancy", "site_is_one_of": [["Te", "2c", 0, 0.5, 0], ["Te", "4j", 0.436, 0.2169, 0]]}, "method": {"name": "HSE06 supercell at one k-point, with the atoms held where r²SCAN left them after a search in PBEsol, and corrected for its size", "program": "VASP 6.6.1, with our DFT code for the band gap and the permittivities, and pydefect 0.10.1 for the correction", "known_error": "Seven anion vacancies' levels were 0.5 eV from measured ones on average."}, "notes": ["Charges from +4 to −4 were calculated, in a supercell of 48 atoms whose images lie 9.6 Å apart. There, at one mean-value k-point, away from Γ, VASP relaxed 30 defect structures with PBEsol, and then, with r²SCAN, the best at each charge that the defect held. A relaxation stops, often at its first step in the second functional, once it is predicted to gain under 4 meV more in the first or 8 meV in the second, and that gain is counted. One that runs out of steps may have up to 50 meV left. The size correction (after Kumagai and Oba) uses a static permittivity of 19 to 30 by axis.", "Only the nearest neighbours are listed, so longer bonds may be left out.", "The remaining notes are on the crystal's structure and ground state.", "The gap in r²SCAN is typically 20 to 30% too narrow, by our tests."], "caution": "Some of these results are doubtful; see the notes after them.", "structure": {"cell": {"a": 6.87, "c": 6.776}, "sites": [["Sr", "2e", 0, 0, 0.25], ["Te", "2c", 0, 0.5, 0], ["Te", "4j", 0.436, 0.2169, 0], ["O", "4j", 0.119, 0.2453, 0], ["O", "4j", 0.3231, 0.9541, 0], ["O", "8k", 0.1852, 0.5901, 0.1947]], "relaxed_in": "r²SCAN", "starting_structure": "a measured one from the Crystallography Open Database"}, "values": {"host_band_gap_eV": 3.72, "stable_charges": null, "transition_levels": [{"charges": "+4/+3", "above_valence_band_eV": null, "below_conduction_band_eV": null}, {"charges": "+3/+1", "above_valence_band_eV": null, "below_conduction_band_eV": null}, {"charges": "+1/-1", "above_valence_band_eV": null, "below_conduction_band_eV": null}, {"charges": "-1/-2", "above_valence_band_eV": 1.55, "below_conduction_band_eV": 2.17}, {"charges": "-2/-4", "above_valence_band_eV": 1.66, "below_conduction_band_eV": 2.06}]}, "ground_state": {"method": "r²SCAN", "program": "our DFT code", "energy_above_hull_meV_per_atom": 0, "magnetic_order": "none"}, "notes_on_the_results": {"notes": ["VASP then ran HSE06 on nine of the defect's structures and on the perfect cell, with the atoms held. Those are the states that were stable in r²SCAN or might become so, and the hybrid hasn't tested any other charge. The valence-band top is the perfect cell's highest level, moved by r²SCAN's step from its k-point to the true top, and the gap of 3.7 eV is HSE06's by our DFT code. These values leave out spin–orbit coupling, which narrows the ground state's gap by 0.03 eV.", "The study in r²SCAN has these doubts. At a charge of +1, but for the move of the valence-band top to HSE06's, holes are bound hardly more deeply than in the perfect crystal, if at all, and may lie on the host. So that charge isn't counted. A separate search, for the crystal's doping limits, found this defect lower, with a formation energy at the valence-band top of 17.78 eV at a charge of −6, though perhaps on another site. So a stable charge or a level may be missing or wrong here. Whether a charge more positive than −1 is stable isn't known, since that turns on an energy that this method can't give. The hybrid ran only on its structures, so a level beside a charge of +1 isn't settled here either.", "At a charge of +2 and 0 it was run only without spin, between two states that have spin. So a lower state there may have been missed, and the level that skips it isn't settled.", "As the Fermi level rises through the gap, the defect's charge seems to go from +4 to +3, then +1, then −1, then −2, then −4. (+4/+3) isn't settled, and came out 0.12 eV above the valence-band top and 3.60 eV below the conduction-band bottom. (+3/+1) isn't settled, and came out 0.61 eV above the valence-band top and 3.11 eV below the conduction-band bottom. It takes more than one electron at once (negative U), and there the charge +2 lies 0.15 eV higher. (+1/−1) isn't settled, and came out 1.12 eV above the valence-band top and 2.61 eV below the conduction-band bottom. It takes more than one electron at once (negative U), and there the charge 0 lies 0.11 eV higher. (−1/−2) lies 1.55 eV above the valence-band top and 2.17 eV below the conduction-band bottom. (−2/−4) lies 1.66 eV above the valence-band top and 2.06 eV below the conduction-band bottom. It takes more than one electron at once, but there the charge −3 lies 0.00 eV higher, so near that a negative U isn't shown.", "Counting from the valence-band top, the study from r²SCAN's energies, in the same gap, has (+4/+3) at 0.26 eV; (+3/+1) at 0.58 eV; (+1/−1) at 0.96 eV; (−1/−2) at 1.14 eV; (−2/−3) at 1.69 eV; (−3/−4) at 1.78 eV. Not all of that study's levels are settled.", "At a charge of −1, with one unpaired electron and 89% of the atoms' spin on two O, one O atom nearby moves 2.0 Å, into the empty site, and then has 1 O at 1.33 Å, and 5 atoms have between them formed 1 O–O bond of 1.33 Å, 1 O–Te bond of 2.13 Å and 1 Te–Te bond of 3.14 Å. At a charge of +1, with one unpaired electron and 66% of the atoms' spin on one O, one O atom nearby moves 2.0 Å, into the empty site, and then has 1 O at 1.33 Å, while one other O atom moves 1.0 Å, and 4 atoms have between them formed 2 O–O bonds of 1.33 to 1.45 Å. At a charge of −2, one Te atom nearby moves 1.6 Å, to lie between two empty sites, and then has 6 O at 1.81 to 2.19 Å. At a charge of +3, with one unpaired electron and 88% of the atoms' spin on two O, one O atom nearby moves 2.5 Å, into the empty site, and then has 1 O at 1.25 Å, and 5 atoms have between them formed 3 O–O bonds of 1.25 to 1.54 Å. At a charge of −4, its 5 nearest O (at first 1.96 to 2.19 Å away) move about 0.2 Å outwards.", "At a charge of +4, HSE06 leaves a force of 1.4 eV/Å, net of any in the perfect cell, on an atom, so that state might gain up to some tenths of an eV by relaxing.", "It didn't settle on every site, so a lower one may have been missed. That near the valence-band top, and at so high a charge, (+4/+3) may not lie in the gap at all, given the error of the correction for the cell's size.", "HSE06 often makes so wide a gap too narrow, by a few tenths of an eV or, in the widest, by over 2 eV, so levels may lie further from one edge or both than is given, and one just inside the true gap may be missed."]}, "run_times": {"this_property": ["Our DFT code, r²SCAN single point (24 atoms, 36 k-points): 11 s on 4 vCPUs (Intel Xeon).", "Our DFT code, HSE06 single point with band energies (24 atoms, 36 k-points, bands at 1 k-point): 76 s on 16 vCPUs (AMD EPYC).", "Our DFT code, r²SCAN single point with band energies (24 atoms, 54 k-points, bands at 4 k-points): 13 s on 4 vCPUs (AMD EPYC).", "Our DFT code, r²SCAN DFPT Γ-point phonons, permittivity and Born charges with their ground state (24 atoms, 36 k-points, further k-points of its own for the field's response): 92 s on 16 vCPUs (AMD EPYC).", "pydefect, finite-size charge corrections, 42 runs: 2 to 3 s each on 4 vCPUs (AMD EPYC), summing to 1.8 min.", "Its runs, timed or not, include those on the perfect crystal, and the semilocal search for the defect's structures."]}}